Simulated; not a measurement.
{"formula": "La4AuGa12", "space_group": "Im-3m", "property": "orbital make-up of the electronic states", "method": {"name": "r²SCAN, with Löwdin's projections of the states", "program": "our DFT code", "known_error": "In our tests on 61 crystals, our DFT code and VASP agreed within 0.05 eV on a centre and 1 point on a share nine times in ten, but another choice of orbitals often changes a share by 10 to 60% of itself, and typically moves a centre by 0.1 eV, or by 0.3 for an early metal's d and 0.7 for a metal's p."}, "notes": ["Our DFT code projects the states on free atoms' orbitals, made orthogonal by Löwdin's method, and our own script averages over energy, so counts and shares are approximate.", "A shell's centre is the mean energy of the middle 80% of its filled states, over all its element's atoms, and its marks are the means around their 10% and 90% points. Its count includes its share of the bonds, so a formally empty shell has one too.", "Energies are from the Fermi level, and states are counted down to −12 eV, or −17 for La 5d, Ga 4s and Ga 4p. A shell may have gaps between its marks, so its centre is a mean and needn't be a level. Weight in a distant band can pull a mark far out, and the centre too.", "Densities of states are of both spins, and are converged to about 5%, except beside narrow peaks and in dips. Those at the Fermi level are averaged over about 0.1 eV, so beside a steep edge they take in its tail.", "The rest of the states lies in shells that aren't named, such as most elements' outer s, or in no orbital, as between the atoms. Most metals' empty p shells aren't projected on, so their neighbours' counts and shares take in part of that weight.", "The d shell of La is wide enough to take in part of the neighbours' states, so its weight in the filled states and at the Fermi level can be too high.", "The f shell of La is empty in the free atom, so its count is mixed in from other states, and its weight in the filled states and at the Fermi level depends much on the projection.", "These states are calculated without spin–orbit coupling, which would split Au 5d."], "values": {"filled_shells": {"La 5d": {"electrons_per_atom": 2.4, "centre_eV": -2.55, "lower_mark_eV": -6.8, "upper_mark_eV": -0.6}, "La 4f": {"electrons_per_atom": 0.2, "centre_eV": -1.46, "lower_mark_eV": -4.8, "upper_mark_eV": -0.2}, "Au 5d": {"electrons_per_atom": 9.5, "centre_eV": -5.03, "lower_mark_eV": -6.2, "upper_mark_eV": -3.9}, "Ga 4s": {"electrons_per_atom": 1.1, "centre_eV": -5.95, "lower_mark_eV": -9.0, "upper_mark_eV": -2.3}, "Ga 4p": {"electrons_per_atom": 1.9, "centre_eV": -2.99, "lower_mark_eV": -7.9, "upper_mark_eV": -0.7}}, "states_at_the_fermi_level_per_eV_per_atom": 0.33, "mean_states_per_eV_per_atom_in_ranges_from_the_fermi_level": {"−1.5 to 0 eV": 0.52, "−0.3 to 0 eV": 0.28, "0 to 0.3 eV": 0.34, "0 to 1.5 eV": 0.42}, "shares_at_the_fermi_level_percent": {"Ga 4p": 47, "La 5d": 27, "Ga 4s": 13, "La 4f": 8, "Au 5d": 1, "the rest": 4}, "states_at_the_fermi_level_per_eV_per_atom_of_its_element": {"La 5d": 0.38, "La 4f": 0.11, "Au 5d": 0.066, "Ga 4s": 0.063, "Ga 4p": 0.22}}, "structure": {"cell": {"a": 8.927}, "sites": [["La", "8c", 0.25, 0.25, 0.25], ["Au", "2a", 0, 0, 0], ["Ga", "12d", 0.25, 0, 0.5], ["Ga", "12e", 0.309, 0, 0]], "relaxed_in": "r²SCAN", "starting_structure": "a calculated one from the Alexandria database"}, "ground_state": {"method": "r²SCAN", "program": "our DFT code", "energy_above_hull_meV_per_atom": 95, "magnetic_order": "none"}, "notes_on_the_results": {"notes": ["Within 1.5 eV of the Fermi level the density of states, per eV and atom and averaged over about 0.1 eV, is highest (0.76) at −1.20 eV. It stays above half of that from −2.43 to −0.58 eV, which reaches beyond those 1.5 eV. Within 1.5 eV of the Fermi level it is lowest (0.25) at −0.20 eV."]}, "run_times": {"this_property": ["Our DFT code, r²SCAN single point with density of states (17 atoms, 6×6×6 k-mesh, 11×11×11 k-mesh for the density of states): 20 s on 16 vCPUs (AMD EPYC)."]}}